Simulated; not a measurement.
{"formula": "Cu3AsO4", "space_group": "I-42m", "property": "plasma frequency and Fermi velocity", "method": {"name": "r²SCAN", "program": "The DFT code and BoltzTraP2 26.3.1", "known_error": "In our tests on 28 metals, its plasma frequencies missed the measured ones by 13% in the median and were mostly too high, most of all in the magnets Fe and FeSn, at 1.7 and 2.6 times the measured."}, "notes": ["BoltzTraP2 interpolated the bands from 452 irreducible k-points. The sums over the Fermi surface are at 300 K, without spin–orbit coupling. The plasma frequency is Drude's, unscreened. All electrons are taken to have one mean free path λ, which isn't calculated. Correlations that make electrons heavier are left out.", "The remaining notes are on the crystal's structure and ground state.", "r²SCAN binds monovalent Cu in oxides too weakly against divalent Cu and the metal, by about 0.1 eV for each Cu atom in our test against measurement. So it makes Cu₂O unstable against CuO and Cu, though the real one is stable.", "r²SCAN puts Cu's and Ag's filled d levels too high, so such a compound's gap is typically 0.8 to 1.5 eV too narrow, and can close."], "caution": "Some of these results are doubtful; see the notes after them.", "structure": {"cell": {"a": 4.576, "c": 9.147}, "sites": [["Cu", "2a", 0, 0, 0], ["Cu", "4d", 0, 0.5, 0.25], ["As", "2b", 0, 0, 0.5], ["O", "8i", 0.2169, 0.2169, 0.3911]], "relaxed_in": "r²SCAN", "starting_structure": "a calculated one from the Open Quantum Materials Database"}, "values": {"plasma_frequency_eV": 0.98, "rms_fermi_velocity_1e5_m_per_s": 1.28, "resistivity_times_mean_free_path_1e-16_ohm_m2": 88.7, "lowest_plasma_frequency_eV": 0.9, "highest_plasma_frequency_eV": 1.02, "resistivity_times_mean_free_path_along_best_axis_1e-16_ohm_m2": 77.4, "resistivity_times_mean_free_path_along_worst_axis_1e-16_ohm_m2": 125}, "ground_state": {"method": "r²SCAN", "program": "dft", "energy_above_hull_meV_per_atom": 157, "magnetic_order": "none"}, "notes_on_the_results": {"notes": ["The plasma frequency is 1.02 eV in the ab plane and 0.90 along c, with a root mean square of 0.98.", "The resistivity times λ is 77.4 × 10⁻¹⁶ Ω m² in the ab plane and 125 along c, with a harmonic mean of 88.7.", "In this method it has few carriers, whose number rests on a slight overlap of the bands, so these figures are only rough."]}, "run_times": {"this_property": ["r²SCAN single point with band energies, 2 runs (8 atoms, 432 k-points): 14 s (bands at 84 k-points) and 19 s (bands at 183 k-points) on 4 vCPUs (AMD EPYC).", "r²SCAN single point with band energies, 3 runs (8 atoms, 432 k-points): from 12 s to 17 s (both of those: bands at 320 k-points) on 16 vCPUs, summing to 42 s.", "BoltzTraP2, band interpolation and Boltzmann transport, 3 runs (8 atoms, 5 bands): from 5 s (84 irreducible k-points) to 6 s (452 irreducible k-points) on 4 vCPUs (AMD EPYC), summing to 16 s.", "Together these used 14 vCPU-minutes."]}}